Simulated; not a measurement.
{"step": "CHOH* → CH* + OH*", "face": "D0₂₃-ZrAl₃(110)", "about": "Part of a network of reactions for the thermal atomic layer deposition of ZrAl3 on itself. The slab was cut from the crystal at rev-vdW-DF2's lattice (a = 4.007, c = 17.296 Å), and is 8.6 Å thick, with its lowest 57% of atoms held and Al outermost. In rev-vdW-DF2 it had the lowest surface energy of 26 endings of 5 low-index faces that aren't polar, each in its smallest cell, at chemical potentials midway between those of the film's equilibria with its two neighbouring solids. In rev-vdW-DF2's tests of this slab with Cl, CO and an adatom, a finer k-mesh than the energies' moved an energy of adsorption by up to 0.03 eV (1.9%), a wider cell (where the site was the same) by 0.01 eV (0.7%), and more held layers by 0.05 eV (3.6%), where the percentages are of those energies' mean size. The film is taken to be this form of the crystal, though it may grow in another, or be amorphous.", "method": "Plane-wave PAW DFT in our DFT code. rev-vdW-DF2 made the structures and vibrations, from starts that learned potentials proposed, and r²SCAN+rVV10, optB88-vdW and RPBE are single points on those structures. optB88-vdW is close kin to rev-vdW-DF2, so their agreement shows little, and RPBE has no dispersion, so it binds large fragments too weakly. A star marks what is adsorbed. Each fragment is alone in its cell on a clean face, where a film that grows is crowded and rough. Energies are electronic, with no zero-point energy unless they say so. The slab is Al66Zr18, with its lowest 48 atoms held, in a cell of 1.47 nm² by 25 Å, with a dipole correction. Its k-mesh is 2×2 shifted for structures and 3×3 shifted for energies, which are extrapolated from a Gaussian smearing of 0.2 eV. Each energy had a search for lower electronic states. rev-vdW-DF2's also tested for a magnet, and the other methods have spin only where it found one. Wavenumbers are with the slab held still, so by the reduced mass the stretch of a bond to one of its atoms is too low, by up to about half where that atom is much the lighter. Reactants and products are each at their lowest found, and apart, from runs that aren't among those timed here. Atoms count as bonded within 1.22 times the sum of their covalent radii plus 0.1 Å, and hollows of different stacking aren't told apart.", "search": "The learned potential PET-MAD began 18 scans and 40 guesses with the bonds half made, and refined the lowest, which it also tried at 24 other places. Another learned potential climbed from 32 copies of the lowest tops. DFT tried 4 of the lowest paths, and a lower one may exist. Moves between sites and conformers are taken to be faster than the step. One calculator jumped between all these structures, which is the likely cause of any warning on its trajectory's energy.", "known_errors": ["Against 15 barriers of small molecules on Ru, Rh, Ir and NiAl, derived from measurements (three are those of functionals that match molecular beams, one of them RPBE), the mean absolute error was 0.41 eV (46% of the mean size) in rev-vdW-DF2, 0.50 (55%) in r²SCAN+rVV10, 0.35 (39%) in optB88-vdW and 0.16 (18%) in RPBE. On average rev-vdW-DF2 put the 7 from the gas 0.56 eV (77%) too low, the 5 splittings on the surface 0.29 eV (31%) too low and the 3 recombinations 0.28 eV (22%) too high. In rev-vdW-DF2, 29 differences between them of over 0.2 eV (0.87 on average) were 58% off, and 86% had the right sign. So rev-vdW-DF2 missed our pass mark (0.2 eV and 25%, with differences under 50% off and 85% right in sign). RPBE met it. Trends between faces are barely tested. No measured case had a halogen, a precursor or a large ligand, or was on Mo or a silicide.", "A random 162 steps were searched again on PET-MAD alone, about three times as hard and from another seed. In rev-vdW-DF2 its top was over 0.1 eV lower (about 14% of a typical barrier) in 24, and that much higher in 11. Only 10 of the lower ones were converged saddles that lead to the products, and those were at most 0.5 eV lower.", "As a test of the program alone, VASP made r²SCAN+rVV10 single points on the same structures for 1099 steps of smaller fragments without spin. Its barriers differed from our DFT code's by a mean 0.004 eV (0.6% of their mean size), and by at most 0.03."], "outcome": "The top is a saddle that was converged on DFT's forces, with a negative curvature along its mode. DFT relaxations from its two sides gave the structures before and after it. Those could stop at 0.05 eV/Å, so either may be a shelf and no true minimum.", "top_above_the_reactants_eV": {"rev-vdW-DF2": 0.17, "r²SCAN+rVV10": 0.12, "optB88-vdW": 0.15, "RPBE": 0.35, "range": "0.23 eV, 116% of their mean size (0.05 eV without RPBE)"}, "reaction_energy_eV": {"rev-vdW-DF2": -2.23, "r²SCAN+rVV10": -2.55, "optB88-vdW": -2.29, "RPBE": -1.99, "range": "0.56 eV, 25% of their mean size (0.32 eV without RPBE)", "signs": "agree"}, "rates": {"about": "By transition-state theory, at kT/h over the highest in free energy of the top and the two sides, with no tunnelling, diffusion or count of equivalent paths. Where two fragments meet, a constant is per site, and is to be multiplied by both coverages. The adsorbate's atoms vibrate harmonically on a rigid slab, with imaginary modes and those under 50 cm⁻¹ raised to that, which understates the entropy of what is loosely bound.", "°C": [200, 300, 400], "forward": {"rev-vdW-DF2_zero_point_change_to_the_top_eV": -0.04, "rev-vdW-DF2_prefactor_over_the_top_at_300_°C_per_s": "1.7e+12", "log10_rate_constant_per_s": {"rev-vdW-DF2": [10.8, 11.0, 11.2], "r²SCAN+rVV10": [11.4, 11.5, 11.7], "optB88-vdW": [11.0, 11.2, 11.4], "RPBE": [8.9, 9.5, 9.9], "range": [2.5, 2.0, 1.8], "range_without_RPBE": [0.6, 0.5, 0.5]}}, "backward": {"rev-vdW-DF2_zero_point_change_to_the_top_eV": 0.01, "rev-vdW-DF2_prefactor_over_the_top_at_300_°C_per_s": "5.0e+12", "log10_rate_constant_per_s": {"rev-vdW-DF2": [-13.0, -8.5, -5.3], "r²SCAN+rVV10": [-15.8, -10.8, -7.3], "optB88-vdW": [-13.3, -8.8, -5.6], "RPBE": [-12.3, -8.0, -4.9], "range": [3.5, 2.8, 2.4], "range_without_RPBE": [2.8, 2.3, 2.0]}}}, "in_rev-vdW-DF2": {"apart": {"CHOH*": "C to 2 Al", "CH*": "C to 2 Al and 2 Zr", "OH*": "O to 2 Al"}, "along_the_path": {"before": {"eV_against_the_top_on_the_structures_mesh": -0.08, "parting_C1–O3_Å": 1.58, "bonded": "C to 2 Al and 1 Zr; O to 1 Al"}, "top": {"eV_against_the_top_on_the_structures_mesh": 0.0, "parting_C1–O3_Å": 1.88, "bonded": "C to 2 Al and 1 Zr; O to 1 Al"}, "after": {"eV_against_the_top_on_the_structures_mesh": -2.33, "parting_C1–O3_Å": 3.26, "bonded": "C to 2 Al and 2 Zr; O to 2 Al"}}, "at_the_top": {"bonds_to_the_slab_Å": {"C1–Al(s)": [1.95, 2.32], "C1–Zr(s)": [2.39], "O3–Al(s)": [1.82]}, "own_bonds_Å": {"C1–H2": 1.09, "O3–H4": 0.97}, "bader_charge_e": -1.72, "bader_charges_e": {"C1": -1.14, "H2": 0.05, "O3": -1.19, "H4": 0.56}, "work_function_eV": {"clean": 4.21, "with_it": 4.11}, "d_band_centre_of_the_bonded_atoms_when_clean_eV": 1.24, "largest_move_of_a_slab_atom_Å": 0.24, "wavenumbers_cm-1": "317i 110 202 360 483 510 631 664 752 999 3056 3656", "structure_Å": "C1 0.00 0.00 0.82; H2 0.63 -0.41 1.62; O3 -1.56 -0.40 1.79; H4 -1.75 0.42 2.28; Zr(s) 0.36 -0.85 -1.38; Al(s) -0.07 1.80 0.09; Al(s) -2.14 -0.47 0.06"}}, "run_times": ["a search for a fragment's poses with the learned potential PET-MAD (88 atoms): 199 s on 16 vCPUs (AMD EPYC).", "a search for a step's saddles with the learned potential PET-MAD (88 atoms): 967 s on 16 vCPUs (AMD EPYC).", "rev-vdW-DF2 search for a saddle and its ends in our DFT code, with the learned potential PET-MAD choosing the steps, 2 runs (88 atoms): 339 to 1,247 s each on 16 vCPUs (AMD EPYC, Intel Xeon).", "rev-vdW-DF2 relaxation of a slab in our DFT code (84 atoms): 34 s on 16 vCPUs (Intel Xeon).", "rev-vdW-DF2 single point on a slab in our DFT code, with a search for lower electronic states, 3 runs (84 to 88 atoms): 63 to 272 s each on 16 vCPUs (AMD EPYC, Intel Xeon).", "r²SCAN+rVV10 single point on a slab in our DFT code, with a search for lower electronic states, 2 runs (84 to 88 atoms): 99 to 102 s each on 16 vCPUs (AMD EPYC).", "optB88-vdW single point on a slab in our DFT code, with a search for lower electronic states, 2 runs (84 to 88 atoms): 56 to 113 s each on 16 vCPUs (AMD EPYC, Intel Xeon).", "RPBE single point on a slab in our DFT code, with a search for lower electronic states, 2 runs (84 to 88 atoms): 31 to 39 s each on 16 vCPUs (AMD EPYC).", "searches for saddles and their ends with a learned potential, and not DFT (88 atoms): 18 s on one shared H100.", "rev-vdW-DF2 force constants of an adsorbate by finite differences in our DFT code (88 atoms): 301 s on 16 vCPUs (AMD EPYC)."]}